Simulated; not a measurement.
{"formula": "KCoAlCl6", "space_group": "C2", "property": "electric field gradients and quadrupole couplings", "method": {"name": "r²SCAN+U+rVV10 (U = 2.3 eV on Co)", "program": "dft", "known_error": "In our tests on 74 crystals, none a known magnet or with a U, 83 quadrupole couplings lay typically 10% from the measured ones, but small ones can be far off, and in four salts with nearly degenerate d orbitals Fe's Mössbauer splittings were mostly 1.6 to 3 times too large."}, "notes": ["The gradients are for atoms at rest. Vzz is the tensor's principal value of largest size. A coupling is the size of eQVzz/h, for the isotope's tabulated quadrupole moment Q (Stone, IAEA, INDC(NDS)-0833, 2021). A site's number counts its element's sites in the structure's order.", "The gradients are those of the magnetic state, whose order, uneven filling of the orbitals or slight distortion can give a site a gradient or an asymmetry that the structure's symmetry forbids. Where it makes a site's atoms differ, the largest is given. An NQR line leaves out the hyperfine field of that order, which would split it.", "The remaining notes are on the crystal's structure and ground state.", "The crystal's structure is within 0.1 Å of space group P312.", "In our tests on five chlorides and bromides, the gap in r²SCAN with a U was up to 1.5 eV too narrow.", "r²SCAN+U+rVV10 can choose the wrong magnetic order, or give one to a crystal that really has none.", "With a U, an order of the d orbitals can distort a crystal far more than it really does."], "caution": "The crystal's structure or ground state is in some doubt; see the notes after the results.", "structure": {"cell": {"a": 6.18, "b": 10.74, "c": 6.827, "beta": 90.12}, "sites": [["K", "2a", 0, 0, 0], ["Co", "2b", 0, 0.6669, 0.5], ["Al", "2b", 0, 0.3339, 0.5], ["Cl", "4c", 0.1285, 0.4935, 0.6997], ["Cl", "4c", 0.1727, 0.1872, 0.6979], ["Cl", "4c", 0.1926, 0.8205, 0.6963]], "relaxed_in": "r²SCAN+U+rVV10 (U = 2.3 eV on Co)", "starting_structure": "a calculated one from the Alexandria database"}, "values": {"sites": {"K": {"Vzz_1e21_V_per_m2": -1.4, "asymmetry": 0.0, "isotope": "39K", "quadrupole_coupling_size_MHz": 2.04, "highest_NQR_line_MHz": 1.02}, "Co": {"Vzz_1e21_V_per_m2": 8.6, "asymmetry": 0.09, "isotope": "59Co", "quadrupole_coupling_size_MHz": 87.3, "highest_NQR_line_MHz": 18.7}, "Al": {"Vzz_1e21_V_per_m2": 0.035, "asymmetry": 0.74, "isotope": "27Al", "quadrupole_coupling_size_MHz": 0.125, "highest_NQR_line_MHz": 0.035}, "Cl1": {"Vzz_1e21_V_per_m2": -9.75, "asymmetry": 0.75, "Vzz_axis": "at 89° to its shortest bond (to Al)", "isotope": "35Cl", "quadrupole_coupling_size_MHz": 19.3, "highest_NQR_line_MHz": 10.5}, "Cl2": {"Vzz_1e21_V_per_m2": -9.59, "asymmetry": 0.8, "Vzz_axis": "at 88° to its shortest bond (to Al)", "isotope": "35Cl", "quadrupole_coupling_size_MHz": 18.9, "highest_NQR_line_MHz": 10.4}, "Cl3": {"Vzz_1e21_V_per_m2": -9.47, "asymmetry": 0.79, "Vzz_axis": "at 90° to its shortest bond (to Al)", "isotope": "35Cl", "quadrupole_coupling_size_MHz": 18.7, "highest_NQR_line_MHz": 10.3}}}, "ground_state": {"method": "r²SCAN+U+rVV10", "program": "dft", "energy_above_hull_meV_per_atom": 50, "magnetic_order": "antiferromagnetic", "kind_of_order_is_decided_in_this_method": false}, "notes_on_the_results": {"notes": ["By Löwdin's projections, Cl1's p orbital along the axis of Vzz holds 1.95 electrons, and the two across it 1.80 each on average; Cl2's p orbital along the axis of Vzz holds 1.95 electrons, and the two across it 1.80 each on average; Cl3's p orbital along the axis of Vzz holds 1.95 electrons, and the two across it 1.80 each on average. These counts move charge from anions to cations, so they compare only between sites with like neighbours, and to about 0.03 electron. In our tests an imbalance of under 0.2 electron followed the gradient poorly.", "The remaining notes are on the crystal's structure and ground state.", "The crystal's relaxation began in space group P312 with 9 atoms in the primitive cell, and didn't keep that symmetry.", "The magnetic order is undecided, since the lowest states are too close to rank with confidence.", "The electrons with a U may settle in several states, and this is the lowest that a search found in this cell."]}, "run_times": {"this_property": ["r²SCAN+U+rVV10 single point with electric field gradients (18 atoms, 90 k-points, spin-polarised): 91 s on 16 vCPUs (Intel Xeon).", "r²SCAN+U+rVV10 single point (18 atoms, 90 k-points, spin-polarised): 2.9 min on 16 vCPUs (Intel Xeon).", "Together these used 70 vCPU-minutes."]}}